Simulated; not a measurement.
{"formula": "V6O7F5", "space_group": "P1", "property": "effective masses", "method": {"name": "r²SCAN+U without spin–orbit coupling or phonons, as the bare bands' conductivity masses, averaged over each edge's carriers at 300 K", "program": "The DFT code and BoltzTraP2 26.3.1"}, "notes": ["A carrier's mass is the harmonic mean over directions.", "The distance to the next band is the least at one k-point, among the states within 0.1 eV of the edge.", "A density-of-states mass is that of one band with both spins which would hold as many carriers.", "The moments are held in their order, which a real crystal may have lost at 300 K. Another order, even of nearly the same energy, can halve or double a heavy mass.", "These masses can depend strongly on the U, and with the same U two codes differed by a quarter in one of our tests. Real carriers in such a crystal may hop as small polarons, which are left out.", "Coordinates of k are in the reciprocal axes of the conventional cell.", "The remaining notes are on the crystal's structure and ground state.", "In our tests on oxides, the gap in r²SCAN with a U missed measured ones by 0.5 eV on average, and was about as often too wide as too narrow.", "r²SCAN+U can choose the wrong magnetic order, or give one to a crystal that really has none."], "caution": "Some of these results are doubtful; see the notes after them.", "structure": {"cell": {"a": 4.614, "b": 5.535, "c": 7.618, "alpha": 86.2, "beta": 88.44, "gamma": 87.89}, "sites": [["V", "1a", 0, 0, 0], ["V", "1a", 0.0038, 0.6653, 0.3478], ["V", "1a", 0.495, 0.5061, 0.0131], ["V", "1a", 0.5327, 0.8396, 0.6882], ["V", "1a", 0.5538, 0.19, 0.3407], ["V", "1a", 0.9645, 0.3351, 0.6778], ["O", "1a", 0.3063, 0.4661, 0.243], ["O", "1a", 0.3099, 0.7999, 0.916], ["O", "1a", 0.6988, 0.8774, 0.4433], ["O", "1a", 0.7078, 0.5324, 0.7874], ["O", "1a", 0.7117, 0.2071, 0.1143], ["O", "1a", 0.8025, 0.3737, 0.444], ["O", "1a", 0.811, 0.0382, 0.7779], ["F", "1a", 0.2048, 0.6336, 0.5827], ["F", "1a", 0.2068, 0.2979, 0.9012], ["F", "1a", 0.2049, 0.9714, 0.2467], ["F", "1a", 0.3082, 0.1449, 0.5742], ["F", "1a", 0.8071, 0.7051, 0.1142]], "relaxed_in": "r²SCAN+U (U = 1 eV on V)", "starting_structure": "a calculated one from the Materials Project"}, "values": {"electron_mass_mₑ": 2.1, "electron_masses_by_direction_mₑ": {"at 15° from [1−10]": 0.86, "at 24° from a": 4.5, "at 4° from c": 22}, "electron_density_of_states_mass_mₑ": 2.0, "effective_density_of_conduction_states_at_300_K_per_cm3": 7.1e+19, "conduction_bottom_at": "Γ", "distance_to_the_next_conduction_band_of_its_spin_eV": 0.22, "distance_to_the_conduction_bottom_of_the_other_spin_eV": 1.61, "hole_mass_mₑ": 4.6, "hole_masses_by_direction_mₑ": {"at 15° from the normal to the bc plane": 2.0, "at 15° from [01−1]": 9.1, "at 12° from [011]": 20}, "hole_density_of_states_mass_mₑ": 4.1, "effective_density_of_valence_states_at_300_K_per_cm3": 2.1e+20, "valence_top_at": "zone-boundary point k = (0, 0.5, 0)", "distance_to_the_next_valence_band_of_its_spin_eV": 0.13, "distance_to_the_valence_top_of_the_other_spin_eV": 2.51}, "ground_state": {"method": "r²SCAN+U", "program": "dft", "energy_above_hull_meV_per_atom": 27, "magnetic_order": "ferromagnetic"}, "notes_on_the_results": {"notes": ["The gap of these bands, 0.15 eV, is well under HSE06's, 1.14, but HSE06 can overstate the gaps of such compounds, so either may be the nearer.", "The real crystal may be a metal, without these band edges."], "on_the_method": {"known_error": "We have no test on magnets or on bands as narrow as its holes', whose masses depend strongly on the functional and the U, and whose real carriers often hop as small polarons."}}, "run_times": {"this_property": ["r²SCAN+U single point with band energies, 5 runs (18 atoms, 192 k-points, spin-polarised): from 49 s (bands at 146 k-points) to 96 s (bands at 320 k-points) on 16 vCPUs (AMD EPYC), summing to 6.5 min.", "BoltzTraP2, band interpolation and Boltzmann transport (18 atoms, 6 bands, 681 irreducible k-points): 20 s on 4 vCPUs (AMD EPYC).", "Together these used 1.8 vCPU-hours."]}}